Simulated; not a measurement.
{"material": "amorphous B₆₃Ca₃₇ oxide", "nominal_atomic_percent": {"B": 27.21, "Ca": 15.98, "O": 56.8}, "how_its_cells_were_made": "The learned potential PET-MAD-S 1.6 cooled 6 melts of about 100 atoms (starting temperature 2400 to 2800 K) at 65 to 77 K/ps, with its pressure corrected to DFT's, to 45% of their starting temperature, and then to 300 K in a few ps. VASP, in r²SCAN+rVV10 without spin, then relaxed each glass's atoms and volume at 0 K. Springs kept the hot anions from pairing. So fast a quench leaves more disorder than a real glass has, and the composition may really crystallise or unmix.", "cell": "Number 6 of 6. One cell's values scatter about the glass's.", "atoms_in_the_cell": {"B": 28, "Ca": 16, "O": 58}, "structure": {"method": "A learned potential's quench, last relaxed in r²SCAN+rVV10 by our DFT code.", "cubic_cell_side_angstrom": 10.684, "positions_angstrom": {"B": [[5.03, 3.45, 3.89], [1.5, 3.15, 6.91], [8.22, 9.35, 8.65], [6.04, 10.11, 4.43], [5.97, 8.93, 7.85], [1.86, 9.42, 3.94], [6.4, 10.35, 9.85], [5.9, 3.0, 0.61], [1.9, 5.64, 0.11], [7.58, 7.11, 0.54], [6.71, 0.75, 1.42], [0.31, 5.15, 6.91], [8.76, 3.95, 6.77], [8.23, 4.88, 4.52], [0.83, 0.37, 2.16], [6.55, 5.07, 10.27], [9.57, 1.49, 6.98], [5.06, 1.55, 9.39], [5.77, 1.52, 5.14], [3.37, 7.0, 1.56], [4.75, 7.99, 6.55], [3.76, 2.62, 6.33], [9.83, 10.53, 5.23], [0.21, 7.54, 3.75], [7.08, 4.4, 8.54], [1.69, 8.7, 8.71], [10.32, 9.91, 7.66], [0.45, 2.91, 2.17]], "Ca": [[10.19, 3.11, 9.65], [8.87, 9.33, 1.94], [10.15, 6.7, 9.08], [4.39, 7.33, 9.57], [1.75, 7.8, 6.15], [3.46, 3.7, 8.99], [5.28, 8.94, 2.2], [3.18, 10.6, 7.24], [5.61, 5.45, 6.27], [2.84, 5.0, 3.45], [9.98, 5.34, 1.76], [1.24, 8.54, 1.15], [6.41, 5.92, 2.82], [8.39, 2.14, 3.52], [8.38, 8.08, 5.45], [3.03, 1.14, 3.93]], "O": [[4.26, 6.58, 2.46], [10.3, 7.54, 2.54], [5.8, 4.77, 8.98], [8.29, 4.6, 3.17], [6.13, 4.35, 0.75], [5.99, 10.54, 0.61], [7.38, 4.22, 7.25], [6.27, 0.95, 9.2], [2.4, 2.24, 6.22], [10.04, 9.6, 6.23], [7.52, 0.32, 2.37], [0.96, 4.02, 2.75], [9.7, 10.15, 3.97], [6.63, 0.47, 5.22], [1.05, 9.66, 7.88], [7.37, 9.1, 7.58], [0.64, 5.18, 10.51], [3.94, 1.43, 8.68], [0.93, 4.13, 6.14], [4.89, 10.49, 3.76], [0.05, 10.52, 1.24], [0.98, 6.17, 7.4], [9.65, 5.02, 7.28], [5.57, 9.32, 9.17], [1.09, 8.09, 9.74], [1.6, 8.06, 3.75], [5.04, 9.35, 6.72], [9.95, 0.61, 7.94], [2.93, 8.45, 8.23], [4.95, 2.57, 10.4], [2.12, 6.28, 1.41], [6.62, 2.15, 1.36], [6.09, 2.58, 4.34], [2.2, 9.95, 5.11], [10.46, 7.08, 4.91], [7.8, 9.88, 9.83], [8.73, 3.87, 5.34], [3.97, 2.98, 3.22], [8.87, 6.92, 0.23], [9.52, 8.97, 8.47], [7.16, 7.79, 1.65], [4.56, 1.57, 5.84], [7.55, 5.99, 4.97], [9.19, 2.71, 7.43], [10.1, 2.92, 1.3], [3.52, 8.17, 0.87], [9.63, 1.19, 5.62], [6.63, 8.91, 4.25], [4.0, 7.26, 5.76], [5.11, 4.75, 4.22], [3.02, 5.56, 10.06], [1.35, 3.05, 8.23], [1.86, 10.19, 2.75], [6.54, 6.47, 10.5], [4.14, 3.78, 6.79], [7.87, 4.47, 9.66], [5.61, 7.43, 7.56], [1.02, 1.66, 2.61]]}}, "density": {"method": "The volume that VASP's r²SCAN+rVV10 gave after the learned potential's quench.", "known_error": "It was 4% from the measured density (root mean square) in 45 oxide glasses and dense films.", "g_per_cm3": 2.55}, "thermal_conductivity": {"method": "Calculated by the harmonic theory of Allen and Feldman, in r²SCAN+rVV10 without spin, by our plane-wave PAW DFT code. That relaxed the cell's atoms again at its volume, to 0.003 eV/Å, and found its force constants by perturbation theory, at 500 eV and Γ. They were interpolated to 4×4×4 wavevectors, with the long-ranged forces of the Born charges. A mode's diffusivity sums its couplings to the others by the heat flux, and we gave that sum's delta function a Gaussian's standard deviation of 1.5 meV, which is four spacings of the lower half of the modes. The modes have Bose–Einstein statistics, and the structure is frozen at every temperature. Anharmonicity, the long free paths of sound waves, any electrons' heat and a film's interfaces are left out.", "known_error": "It usually reads low, and it failed its check on films. For about 55 bulk oxide glasses at room temperature, it gave a median 0.8 of the measured value, and 0.65 to 1.1 for eight in ten. About a quarter of those were measured as diffusivities, which we multiplied by our own heat capacities. For 19 oxide and nitride films the median was 0.8 too, but that range was 0.5 to 1.6, and it predicted the changes between one laboratory's films no better than assuming none. In–Zn and In–Ga–Zn oxides read 0.45 to 0.75, and no oxide of Hf or Zr could be checked. Other temperatures are nearly unchecked, and the cold values can be much lower still, as Si₃N₄'s was at 100 K.", "cautions": ["Some of these results are doubtful; see the notes after them."], "at_300_k_w_per_m_k": 0.665, "along_x_y_and_z_at_300_k_w_per_m_k": [0.653, 0.752, 0.591], "by_temperature_w_per_m_k": {"100 K": 0.408, "150 K": 0.525, "200 K": 0.591, "250 K": 0.635, "300 K": 0.665, "400 K": 0.708, "500 K": 0.737, "600 K": 0.757}, "notes_on_the_results": {"cautions": ["In this cell, some interpolated modes away from Γ are imaginary, and are left out."]}}, "dielectric_response": {"method": "Perturbation theory in r²SCAN+rVV10 by our DFT code, on a shifted 2×2×2 mesh, with the ions' part from the harmonic modes at Γ. One soft mode can dominate that part in a cell.", "known_error": "These weren't themselves checked against measurements. In 356 oxide cells both constants were a median 2% above those of a method in VASP, whose static constant erred by about 25% against measured oxides. That one was 1.6 to 1.8 times too high for five of nine films with much La or Zr, and only 0.4 to 0.6 of the four highest measured constants, those of Nb₂O₅, SrTa₂O₆, LaLuO₃ and a bismuth borate.", "electronic_dielectric_constant": 2.6, "static_dielectric_constant": 8.36, "mean_born_charges_e": {"B": 2.12, "Ca": 2.37, "O": -1.68}}, "run_times": ["r²SCAN+rVV10 relaxation, perturbation theory with a field and Allen–Feldman sums in our DFT code (102 atoms): 436 s on 16 vCPUs (AMD EPYC)."]}